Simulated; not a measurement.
{"formula": "KBiS2", "space_group": "R-3m", "property": "electronic permittivity and Born charges", "method": {"name": "HSE06 perturbation theory, with the ions held, on the structure from r²SCAN+rVV10", "program": "dft", "known_error": "In our tests of HSE06 on 19 crystals without moments, the electronic permittivity was typically 2% from the measured one, and at worst 35% too low."}, "notes": ["Those differ slightly, which adds to the error of any difference between the runs, and can by itself fail a check.", "The indices and the reflectance, at normal incidence, hold well below the gap and above the vibrations, and the polarisability is by Clausius and Mossotti's relation. A single permittivity is a mean over directions, and the single index and the reflectance follow from the mean electronic permittivity. The principal indices are listed lowest first, and the birefringence is their spread.", "Tensors have x along a and y in the plane of a and b, and a Born tensor is that of the atom at its site's listed position, with a row for each direction of the field.", "The structure's stability wasn't tested in HSE06.", "The values leave out spin–orbit coupling.", "The remaining notes are on the crystal's structure and ground state.", "Without spin–orbit coupling, the gap in r²SCAN+rVV10 of a compound of Pb, Bi or Po can be far wider than the real one, as it is in PbTe and Bi₂Te₃.", "With spin–orbit coupling a gap in r²SCAN+rVV10 is usually too narrow, so it needn't be nearer the real one than the gap without."], "caution": "Some of these results are doubtful; see the notes after them.", "structure": {"cell": {"a": 4.105, "c": 22.032}, "sites": [["K", "3a", 0, 0, 0], ["Bi", "3b", 0, 0, 0.5], ["S", "6c", 0, 0, 0.2382]], "relaxed_in": "r²SCAN+rVV10", "starting_structure": "a measured one from the Crystallography Open Database"}, "values": {"electronic_permittivity": 6.79, "refractive_index": 2.61, "principal_refractive_indices": [2.092, 2.828, 2.828], "birefringence": 0.736, "reflectance_below_the_gap": 0.198, "electronic_polarisability_Å3_per_formula_unit": 16.8, "electronic_permittivity_tensor": [[8.0, 0, 0], [0, 8.0, 0], [0, 0, 4.38]], "born_charges_e": [{"site": "K", "mean": 1.28, "tensor": [[0.98, 0, 0], [0, 0.98, 0], [0, 0, 1.87]]}, {"site": "Bi", "mean": 4.73, "tensor": [[6.26, 0, 0], [0, 6.26, 0], [0, 0, 1.67]]}, {"site": "S", "mean": -3.0, "tensor": [[-3.62, 0, 0], [0, -3.62, 0], [0, 0, -1.77]]}]}, "ground_state": {"method": "r²SCAN+rVV10", "program": "dft", "energy_above_hull_meV_per_atom": 0, "magnetic_order": "none"}, "notes_on_the_results": {"notes": ["The field's k-mesh was a little too coarse. So HSE06's response is corrected by two thirds of the change that r²SCAN shows from that mesh to a converged one, since HSE06's electronic permittivity changed by about that share in our tests. Uncorrected, the mean electronic permittivity is 6.60.", "The remaining notes are on the crystal's structure and ground state.", "Learned potentials relaxed some other structures of this formula and put them higher, and DFT didn't calculate them, so one may still be lower."]}, "run_times": {"this_property": ["HSE06 single point (4 atoms, 49 k-points): 7 s on 16 vCPUs (AMD EPYC).", "HSE06 DFPT permittivity and Born charges with their ground state (4 atoms, 49 k-points): 4.4 min on 16 vCPUs (AMD EPYC).", "r²SCAN DFPT permittivity and Born charges with their ground state (4 atoms, 49 k-points): 31 s on 4 vCPUs (AMD EPYC).", "r²SCAN DFPT permittivity and Born charges with their ground state (4 atoms, 196 k-points, further k-points of its own for the field's response): 22 s on 4 vCPUs (AMD EPYC).", "Together these used 75 vCPU-minutes."]}}